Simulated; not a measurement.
{"formula": "Sr3CaO4", "space_group": "Cmmm", "property": "point defect", "of": {"defect": "V on Ca's site"}, "method": {"name": "r²SCAN supercell at one k-point, searched from several starting structures in PBEsol, relaxed in VASP, given its energies by single points in our DFT code, corrected for its size, and set against HSE06's band edges", "program": "VASP 6.6.1 for the supercells' structures, with our DFT code for their energies, our DFT code for the band edges and the permittivity, and pydefect 0.10.1 for the correction", "known_error": "Twenty-nine levels of Ti to Cu, nearly all in tetrahedral semiconductors, were 0.2 eV from measured ones on average, but both in gaps of over 3.5 eV were 0.8 too high; formation energies were 0.5 eV off for Schottky and Frenkel pairs, nearly all in halides, and a like calculation of neutral oxygen vacancies was 0.8 eV off. All those tests but the oxygen vacancies' had VASP's energies for the supercells, and not our DFT code's. The cells weren't relaxed again in our DFT code, which would usually change the energies only slightly. A capture's relaxation and emission peak are more sensitive to that."}, "notes": ["Charges from +3 to −1 were calculated, in a supercell of 48 atoms whose images lie 9.5 Å apart. There, at one mean-value k-point, away from Γ, VASP relaxed 29 defect structures with PBEsol, and then, with r²SCAN, the best at each charge that the defect held. A relaxation stops, often at its first step in the second functional, once it is predicted to gain under 4 meV more in the first or 8 meV in the second, and that gain is counted. One that runs out of steps may have up to 50 meV left. The size correction (after Kumagai and Oba) uses a static permittivity of 17.9 to 18.6 by axis.", "Where V has a partly filled d or f shell, its levels are less sure, since r²SCAN misplaces such a shell.", "The remaining notes are on the crystal's structure and ground state.", "The gap in r²SCAN is typically 20 to 30% too narrow, by our tests."], "caution": "Some of these results are doubtful; see the notes after them.", "structure": {"cell": {"a": 7.181, "b": 10.146, "c": 3.587}, "sites": [["Sr", "2a", 0, 0, 0], ["Sr", "4f", 0.25, 0.25, 0.5], ["Ca", "2b", 0.5, 0, 0], ["O", "4h", 0.2589, 0, 0.5], ["O", "4i", 0, 0.2551, 0]], "relaxed_in": "r²SCAN", "starting_structure": "a calculated one from the Alexandria database"}, "values": {"host_band_gap_eV": 4.81, "stable_charges": [3, 2, 1, 0], "transition_levels": [{"charges": "+3/+2", "above_valence_band_eV": 1.86, "below_conduction_band_eV": 2.95}, {"charges": "+2/+1", "above_valence_band_eV": 2.65, "below_conduction_band_eV": 2.17}, {"charges": "+1/0", "above_valence_band_eV": 3.08, "below_conduction_band_eV": 1.74}], "formation_energy_with_fermi_level_at_valence_band_top_eV": {"+3": -6.24, "+2": -4.38, "+1": -1.74, "0": 1.34}, "formation_energy_with_fermi_level_in_mid_gap_eV": 0.43, "growth_for_these_energies": {"favours_the_defect": "most", "chemical_potentials_from_elements_at_0_K_eV": {"V": -0.02, "Ca": -1.72}, "in_equilibrium_with": ["the phases into which the crystal would decompose, in its place", "solid CaO from the Materials Project", "solid SrO from the Materials Project", "solid V₈O from the Materials Project", "solid Sr₃V₂O₆ (structure by analogy)"]}, "unpaired_electrons": {"+3": 0, "+2": 1, "+1": 2, "0": 3}, "capture_of_a_carrier": {"charge_before": 1, "captures": "hole", "zero_phonon_line_eV": 2.65, "relaxation_energy_eV": 1.24, "mean_phonon_energy_meV": 54, "huang_rhys_factor": 22.9, "classical_barrier_to_nonradiative_capture_eV": 0.4, "emission_peak_if_radiative_eV": 1.4, "emission_width_at_300_K_eV": 0.69}}, "ground_state": {"method": "r²SCAN", "program": "our DFT code", "energy_above_hull_meV_per_atom": 27, "magnetic_order": "none"}, "notes_on_the_results": {"notes": ["Aligned by the mean electrostatic potential, HSE06's valence-band top lies 0.75 eV below r²SCAN's, and its conduction-band bottom 0.32 eV above r²SCAN's, whose gap is 3.74 eV with the supercell's settings. Unless it is said below, a deep level stays put while those edges move, so its depth changes by that edge's shift.", "The formation energies and levels are from single points in our DFT code with r²SCAN, at the same k-point, on the structures that VASP relaxed: the perfect cell's and the defect's at charges of +3, +2, +1, 0 and −1. The elements' energies are our DFT code's too, as the chemical potentials are. The structures, the spins, the orbitals that decide which states count and the relaxation that follows a capture are VASP's. So are r²SCAN's own gap and band edges above, and the energy by which the perfect crystal traps a carrier, which therefore compares only roughly with the energies here.", "At a charge of +3, it has 5 O at 1.77 to 1.93 Å, where Ca had 6 O at 2.49 Å (of which 1 O is now 3.14 Å away), and lies 0.4 Å off the site. At a charge of +2, with one unpaired electron and 89% of the atoms' spin on one V, it has 4 O at 1.85 to 1.87 Å, where Ca had 6 O at 2.49 Å (of which 2 O are now 3.10 to 3.13 Å away), and lies 0.5 Å off the site. At a charge of +1, with two unpaired electrons and 98% of the atoms' spin on one V, it has 4 O at 1.97 to 2.06 Å, where Ca had 6 O at 2.49 Å (of which 2 O are now 2.90 Å away), and lies 0.4 Å off the site. At a charge of 0, with three unpaired electrons and 98% of the atoms' spin on one V, it has 6 O at 2.32 to 2.53 Å, where Ca had 6 O at 2.49 Å.", "These energies put the crystal 27 meV per atom above its competing phases of other formulas, which is within the functional's error, so it is taken as level with them, which narrows the chemical potentials' range or fixes them.", "At a charge of +1 the defect can capture a hole from the valence-band top, which frees 2.65 eV. The atoms then move, by 2.4 amu^½ Å in mass-weighted distance, and give 1.24 eV to phonons, so the emission peaks at 1.40 eV. Of that relaxation, 0.35 eV is the correction for the cell's size, mostly for the ions' polarisation beyond it. The motion and its forces are only those within the cell. By the forces that set off that motion, the phonons' mean energy is 54 meV, and so the Huang–Rhys factor is 23. That makes the band 0.61 eV wide at half its height in the cold, and 0.69 eV at 300 K. The two states' parabolas cross 0.40 eV up, which is the classical barrier to capture without light. Any error in HSE06's gap passes into these energies. Stiff modes rule the phonons' mean energy, so the Huang–Rhys factor is a lower bound. This isn't the light of a transition within V's own d or f shells, which wasn't calculated. The hole is taken from its band's edge, though by this method it first traps itself in this crystal, by 0.36 eV, which would lower the zero-phonon line by as much. In our tests in GaN, this method's emission peaks were 0.15 to 0.9 eV too low.", "With the Fermi level at the valence-band top, the formation energy is 8.25 eV at a charge of −1. By these runs that charge is never stable, and in a larger cell the defect may not keep it.", "O₂ is taken as no richer than at 1000 K and 1 bar, and all else is at 0 K. With the Fermi level less than 2.19 eV above the valence-band top its energy is below zero, so it would form until it had pushed the Fermi level back.", "Only the nearest neighbours are listed, so longer bonds may be left out. HSE06 often makes so wide a gap too narrow, by a few tenths of an eV or, in the widest, by over 2 eV, so levels may lie further from one edge or both than is given, and one just inside the true gap may be missed. The edges' error also passes into the formation energies of charged states, and of those with a shallow or localised carrier."]}, "run_times": {"this_property": ["Our DFT code, r²SCAN single point (8 atoms, 80 k-points): 5 s on 4 vCPUs (AMD EPYC).", "Our DFT code, HSE06 single point with band energies, 2 runs (8 atoms, 54 k-points, bands at 1 k-point): 17 to 18 s each on 16 vCPUs (AMD EPYC).", "Our DFT code, r²SCAN single point with band energies (8 atoms, 128 k-points, bands at 4 k-points): 6 s on 4 vCPUs (AMD EPYC).", "Our DFT code, r²SCAN DFPT Γ-point phonons, permittivity and Born charges with their ground state (8 atoms, 80 k-points, further k-points of its own for the field's response): 9 s on 16 vCPUs (AMD EPYC).", "pydefect, finite-size charge corrections, 30 runs: 2 to 4 s each on 4 vCPUs, summing to 68 s.", "Our DFT code, r²SCAN single point, 6 runs (48 atoms, 1 k-point): from 12 s to 97 s (spin-polarised, charged cell) on 4 vCPUs (Intel Xeon), summing to 4.9 min.", "Its runs, timed or not, include those on the perfect crystal, and any on an element, but not those behind its hull of competing phases."]}}